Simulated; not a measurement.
{"formula": "SrPd2Sn3", "space_group": "C2/m", "property": "Mössbauer parameters", "of": {"nucleus": "119Sn"}, "method": {"name": "r²SCAN", "program": "dft", "known_error": "In our tests its isomer shifts missed 27 measured ones by 0.12 mm/s on average, and its splittings were typically a quarter off, and too large for tin(II)."}, "notes": ["The parameters are for atoms at rest. Velocities are for the γ ray of 23.87 keV. The splitting has the sign of eQVzz, for the excited level's tabulated quadrupole moment Q of −132 mb (Stone, IAEA, INDC(NDS)-0833, 2021). A site's number counts its element's sites in the structure's order.", "The isomer shift is against CaSnO₃ or SnO₂, from the density at the nucleus by a straight line that is fitted to the measured shifts of 27 sites. How well it ranks similar crystals hasn't been tested.", "Spin–orbit coupling is left out, which can move the gradients at and beside Sn. In our tests it moved some heavy elements' by next to nothing, and Bi's in Bi₂Se₃ by over half."], "values": {"sites": {"Sn1": {"isomer_shift_mm_per_s": 2.03, "quadrupole_splitting_mm_per_s": 1.41, "Vzz_1e21_V_per_m2": -16.9, "asymmetry": 0.14, "Vzz_axis": "at 32° to its shortest bond (to Pd)"}, "Sn2": {"isomer_shift_mm_per_s": 2.11, "quadrupole_splitting_mm_per_s": -1.01, "Vzz_1e21_V_per_m2": 12.0, "asymmetry": 0.31, "Vzz_axis": "at 78° to its shortest bond (to Pd)"}, "Sn3": {"isomer_shift_mm_per_s": 2.02, "quadrupole_splitting_mm_per_s": 0.8, "Vzz_1e21_V_per_m2": -9.36, "asymmetry": 0.46, "Vzz_axis": "at 36° to its shortest bond (to Pd)"}, "Sn4": {"isomer_shift_mm_per_s": 1.99, "quadrupole_splitting_mm_per_s": -0.28, "Vzz_1e21_V_per_m2": 3.28, "asymmetry": 0.33, "Vzz_axis": "along b"}, "Sn5": {"isomer_shift_mm_per_s": 2.02, "quadrupole_splitting_mm_per_s": -0.71, "Vzz_1e21_V_per_m2": 7.84, "asymmetry": 0.78, "Vzz_axis": "towards a neighbouring Pd"}}, "mean_isomer_shift_mm_per_s": 2.03}, "structure": {"cell": {"a": 17.833, "b": 4.477, "c": 11.275, "beta": 109.79}, "sites": [["Sr", "2a", 0, 0, 0], ["Sr", "4i", 0.1578, 0, 0.7012], ["Pd", "4i", 0.1965, 0, 0.123], ["Pd", "4i", 0.3613, 0, 0.5564], ["Pd", "4i", 0.4774, 0, 0.2184], ["Sn", "2d", 0, 0.5, 0.5], ["Sn", "4i", 0.0399, 0, 0.3468], ["Sn", "4i", 0.2166, 0, 0.3794], ["Sn", "4i", 0.3255, 0, 0.0444], ["Sn", "4i", 0.3742, 0, 0.8111]], "relaxed_in": "r²SCAN", "starting_structure": "a calculated one from the Alexandria database"}, "ground_state": {"method": "r²SCAN", "program": "dft", "energy_above_hull_meV_per_atom": 57, "magnetic_order": "none"}, "notes_on_the_results": {"notes": ["At Sn4, a coarser mesh of k-points changes the quadrupole splitting by 0.01 mm/s.", "By Löwdin's projections, Sn1's valence shell holds 1.38 s and 2.75 p electrons, of which the p orbital along the axis of Vzz holds 1.09 electrons, and the two across it 0.83 each on average; Sn2's valence shell holds 1.42 s and 2.61 p electrons, of which the p orbital along the axis of Vzz holds 0.77 electrons, and the two across it 0.92 each on average; Sn3's valence shell holds 1.40 s and 2.65 p electrons, of which the p orbital along the axis of Vzz holds 0.96 electrons, and the two across it 0.85 each on average. These counts move charge from anions to cations, so they compare only between sites with like neighbours, and to about 0.03 electron. In our tests such counts followed large changes of a gradient, but not always those of about 10%. In a few test crystals an s electron was worth about +3.6 mm/s of shift, and a p electron −0.4."]}, "run_times": {"this_property": ["r²SCAN single point with electric field gradients, 2 runs (18 atoms): 27 s (225 k-points) and 1.8 min (480 k-points) on 16 vCPUs (Intel Xeon).", "r²SCAN single point (18 atoms, 225 k-points): 53 s on 16 vCPUs (Intel Xeon).", "Together these used 50 vCPU-minutes."]}}